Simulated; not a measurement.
{"material": "amorphous Nb₆₃Si₂₉Ti₈ oxide", "family": "optical oxide films and glasses", "design": {"base": "Nb", "second": "Si", "second_percent": 29, "third": "Ti", "third_percent": 8, "fourth": null, "fourth_percent": 0}, "nominal_atomic_percent": {"Nb": 19.0, "O": 69.83, "Si": 8.75, "Ti": 2.41}, "method": "One cell of this glass, which learned potentials quenched from the melt and DFT then relaxed. One cell's values scatter about the glass's. Springs kept the hot anions from pairing. So fast a quench leaves more disorder than a real glass has, and the composition may really crystallise or unmix. VASP then calculated the cells in r²SCAN+rVV10 at one k-point, without spin. A cell counts as relaxed if no force is over 0.15 eV/Å. A learned potential proposes how the ions follow a strain or a field, and directions in which it slides are pinned. That can leave one cell's modulus a fifth too high. The moduli are Voigt's averages, an upper bound. Neighbours are counted within 1.32 times the cation's usual distance to its three nearest anions, and their means are over the cations. The mean bond length averages each kind of bond's median. The formation energy is from the elements' crystals and molecules, whose runs had their own cutoff and k-meshes, with no correction. The electrons' responses are plain r²SCAN's. The spectrum is of independent electrons on a finer mesh, with the empty bands raised by HSE06's shift. Tauc's line is fitted where α is 30,000 to 200,000 per cm, and no gap is given where it ends well below the cells' lowest transitions. The index is at 633 nm, from ε∞ in a finite field, with that spectrum's dispersion.", "check_against_measurements": {"summary": "Against measurements on dense films and bulk glasses of oxides and oxynitrides, this method's mean error, and its root-mean-square error in a change, were: density 1% low and 5% (45 cases); Young's modulus 18% low and 21% (29 cases); index 1% high and 3% (34 cases); dielectric constant κ 3% low and 37% (76 cases); Tauc gap 13% low and 23% (31 cases, and 1 with no value). Over amorphous materials of all sorts, they were 1% high and 2% for 50 bond lengths, and 1% high and 13% for 53 coordination numbers. No formation energy or thermal conductivity was compared.", "properties": {"density": {"bar": "met", "least_change_taken_as_resolved": "12%"}, "Young's modulus": {"bar": "missed, with an error in a change of 21% (23% among films), against a bar of 11% and 64% for predicting no change", "least_change_taken_as_resolved": "26%"}, "refractive index": {"bar": "missed, with an error in a change of 4.1% among films, against a bar of 3.5% and 19% for predicting no change", "least_change_taken_as_resolved": "7%"}, "dielectric constant κ": {"bar": "missed, with an error in a change of 37% (45% among films), against a bar of 15% and 90% for predicting no change", "least_change_taken_as_resolved": "57%"}, "Tauc gap": {"bar": "missed, with an error in a change of 23%, against a bar of 9% and 39% for predicting no change", "least_change_taken_as_resolved": "26%"}, "mean bond length": {"bar": "missed, with an error in a change of 2.7% among films, against a bar of 2% and 22% for predicting no change", "least_change_taken_as_resolved": "4%"}, "mean coordination number": {"bar": "missed, with an error in a change of 13% (15% among films), against a bar of 10% and 69% for predicting no change", "least_change_taken_as_resolved": "17%"}}}, "atoms_in_the_cell": {"Nb": 18, "O": 67, "Si": 8, "Ti": 3}, "density_g_per_cm3": 3.321, "youngs_modulus_gpa": 64.607, "mean_coordination": 4.966, "mean_bond_length_angstrom": 1.855, "formation_energy_ev_per_atom": -2.892, "static_dielectric_constant": 14.362, "refractive_index": 1.909, "tauc_gap_ev": 4.275, "bulk_modulus_gpa": 42.341, "shear_modulus_gpa": 25.932, "electronic_dielectric_constant": 3.48, "hse06_gap_between_levels_at_gamma_ev": 4.327, "failures": [], "structure_from_the_learned_potential": {"cubic_cell_side_angstrom": 11.545, "positions_angstrom": {"Nb": [[8.77, 9.47, 11.039], [2.906, 9.957, 2.538], [4.644, 6.598, 1.612], [11.017, 3.462, 9.961], [11.499, 4.907, 6.777], [7.98, 11.339, 7.83], [5.377, 9.279, 7.406], [2.491, 1.329, 10.513], [7.715, 5.304, 7.175], [1.468, 9.307, 10.725], [10.925, 0.206, 11.369], [9.8, 6.754, 9.191], [5.071, 0.484, 1.486], [4.943, 6.058, 4.903], [8.451, 10.486, 2.558], [5.056, 9.302, 10.955], [8.814, 8.95, 5.76], [10.347, 4.836, 1.742]], "O": [[4.709, 7.565, 11.529], [7.045, 9.864, 6.666], [3.274, 9.277, 4.316], [5.029, 7.895, 6.138], [5.356, 2.214, 2.26], [0.2, 0.782, 1.414], [8.511, 10.035, 9.31], [9.373, 1.913, 4.716], [3.229, 8.002, 2.116], [1.27, 11.457, 10.473], [9.14, 11.28, 0.371], [11.522, 6.091, 5.211], [8.218, 3.892, 5.958], [1.291, 10.716, 3.319], [7.322, 3.863, 2.51], [1.502, 2.824, 10.407], [10.297, 8.364, 4.737], [9.295, 3.412, 9.371], [10.482, 3.53, 3.06], [6.038, 5.555, 6.353], [10.887, 5.499, 9.951], [1.386, 7.658, 0.039], [3.299, 9.691, 10.319], [1.088, 6.231, 7.648], [7.308, 3.351, 11.397], [5.784, 2.15, 9.517], [6.005, 5.43, 0.962], [10.623, 7.922, 7.883], [9.42, 10.431, 6.845], [3.66, 9.807, 7.031], [0.49, 5.51, 1.402], [5.118, 4.346, 3.987], [6.863, 11.439, 2.023], [7.966, 9.719, 4.196], [0.764, 7.581, 3.108], [10.059, 6.279, 3.038], [9.499, 7.753, 10.748], [11.012, 9.868, 10.908], [10.735, 1.433, 10.074], [1.275, 8.581, 8.981], [7.031, 4.116, 8.373], [0.282, 1.45, 3.959], [6.961, 9.181, 11.323], [3.207, 6.466, 5.219], [5.921, 11.241, 8.312], [8.795, 9.032, 1.59], [5.468, 6.97, 3.34], [3.652, 0.87, 9.103], [4.579, 10.019, 1.211], [3.917, 0.064, 2.877], [11.443, 3.435, 5.554], [8.122, 1.072, 9.186], [5.456, 11.437, 10.894], [10.699, 3.563, 0.293], [3.158, 5.568, 1.631], [8.03, 6.432, 8.81], [1.866, 10.001, 0.988], [8.133, 7.342, 6.274], [7.783, 1.234, 6.598], [5.478, 8.622, 9.111], [6.715, 2.288, 4.509], [3.546, 1.33, 0.47], [8.699, 5.324, 0.88], [9.815, 5.401, 7.373], [10.149, 11.169, 3.051], [0.302, 3.695, 8.194], [1.333, 8.48, 6.34]], "Si": [[5.246, 0.666, 9.448], [0.718, 7.818, 7.668], [6.089, 3.19, 3.329], [10.789, 2.608, 4.355], [8.018, 2.359, 5.468], [7.326, 4.486, 0.994], [0.132, 0.204, 2.966], [11.053, 7.083, 4.032]], "Ti": [[7.502, 2.825, 9.654], [3.086, 8.427, 5.8], [1.668, 6.87, 1.681]]}}, "structure_relaxed_by_dft": {"cubic_cell_side_angstrom": 11.588, "positions_angstrom": {"Nb": [[8.79, 9.505, 11.092], [2.92, 9.988, 2.545], [4.654, 6.623, 1.637], [11.066, 3.478, 10.011], [11.54, 4.903, 6.803], [8.011, 11.381, 7.855], [5.417, 9.301, 7.434], [2.49, 1.308, 10.563], [7.783, 5.303, 7.189], [1.461, 9.355, 10.776], [10.943, 0.205, 11.426], [9.838, 6.776, 9.203], [5.101, 0.474, 1.5], [4.993, 6.107, 4.887], [8.481, 10.513, 2.592], [5.065, 9.338, 11.004], [8.874, 8.969, 5.81], [10.357, 4.893, 1.757]], "O": [[4.728, 7.606, 0.027], [7.101, 9.86, 6.711], [3.311, 9.32, 4.344], [5.072, 7.905, 6.179], [5.387, 2.212, 2.259], [0.189, 0.77, 1.425], [8.536, 10.118, 9.375], [9.34, 1.916, 4.629], [3.233, 8.052, 2.129], [1.247, 11.493, 10.515], [9.159, 11.323, 0.373], [11.578, 6.098, 5.245], [8.303, 3.845, 6.034], [1.303, 10.753, 3.332], [7.358, 3.862, 2.483], [1.498, 2.807, 10.448], [10.356, 8.384, 4.783], [9.348, 3.424, 9.386], [10.548, 3.563, 3.049], [6.147, 5.567, 6.277], [10.916, 5.524, 9.974], [1.411, 7.72, 0.072], [3.303, 9.736, 10.368], [1.042, 6.26, 7.7], [7.358, 3.417, 11.402], [5.845, 2.13, 9.596], [5.999, 5.443, 0.988], [10.648, 7.974, 7.89], [9.46, 10.463, 6.891], [3.708, 9.846, 7.05], [0.431, 5.603, 1.379], [5.136, 4.421, 3.911], [6.893, 11.461, 2.041], [8.025, 9.732, 4.23], [0.781, 7.601, 3.155], [10.092, 6.309, 3.08], [9.539, 7.801, 10.74], [11.044, 9.903, 10.98], [10.765, 1.452, 10.143], [1.245, 8.594, 9.044], [7.038, 4.119, 8.38], [0.242, 1.452, 3.97], [6.979, 9.196, 11.35], [3.251, 6.505, 5.218], [5.957, 11.282, 8.347], [8.804, 9.067, 1.597], [5.493, 7.071, 3.344], [3.685, 0.865, 9.177], [4.592, 10.047, 1.217], [3.957, 0.042, 2.895], [11.352, 3.426, 5.594], [8.187, 1.105, 9.161], [5.507, 11.45, 10.941], [10.727, 3.627, 0.282], [3.142, 5.613, 1.682], [8.064, 6.412, 8.84], [1.897, 10.069, 0.985], [8.198, 7.35, 6.312], [7.794, 1.184, 6.561], [5.477, 8.663, 9.15], [6.701, 2.367, 4.538], [3.564, 1.271, 0.465], [8.71, 5.396, 0.893], [9.858, 5.425, 7.397], [10.204, 11.162, 3.056], [0.307, 3.719, 8.237], [1.377, 8.502, 6.391]], "Si": [[5.285, 0.654, 9.502], [0.707, 7.853, 7.705], [6.105, 3.226, 3.311], [10.777, 2.611, 4.34], [8.026, 2.348, 5.467], [7.347, 4.526, 0.981], [0.129, 0.192, 2.98], [11.105, 7.102, 4.074]], "Ti": [[7.547, 2.86, 9.658], [3.12, 8.46, 5.821], [1.664, 6.901, 1.707]]}}, "run_times": ["melt and quench on the learned potential PET-MAD-S 1.6 (with VASP's single points, to correct its pressure), 6 runs (96 to 103 atoms): 7,867 to 10,096 s each on 4 vCPUs (AMD EPYC).", "r²SCAN+rVV10 relaxation in VASP, 6 runs (96 to 103 atoms): 541 to 1,697 s each on 16 vCPUs (AMD EPYC, Intel Xeon).", "r²SCAN response to a field in VASP, 4 runs (96 to 103 atoms): 1,957 to 4,944 s each on 16 vCPUs (AMD EPYC, Intel Xeon).", "r²SCAN response to a field in VASP (again, by damped steps, as the Born charges had missed their sum rule), 4 runs (96 to 103 atoms): 2,592 to 6,357 s each on 16 vCPUs (AMD EPYC, Intel Xeon).", "r²SCAN+rVV10 force constants in VASP, 4 runs (96 to 103 atoms): 453 to 1,666 s each on 16 vCPUs (AMD EPYC, Intel Xeon).", "r²SCAN+rVV10 elastic constants in VASP, 4 runs (96 to 103 atoms): 841 to 2,942 s each on 16 vCPUs (AMD EPYC, Intel Xeon).", "HSE06 levels in VASP, 4 runs (96 to 103 atoms): 221 to 410 s each on 16 vCPUs (AMD EPYC, Intel Xeon).", "r²SCAN optical spectrum in VASP, 4 runs (96 to 103 atoms): 1,117 to 2,119 s each on 16 vCPUs (AMD EPYC).", "r²SCAN+rVV10 elastic constants in VASP, with no result, 2 runs: 1,273 to 1,689 s each on 16 vCPUs (AMD EPYC, Intel Xeon)."]}